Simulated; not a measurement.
{"formula": "Ba3Mg2Ag7", "space_group": "R-3m", "property": "plasma frequency and Fermi velocity", "method": {"name": "r²SCAN", "program": "The DFT code and BoltzTraP2 26.3.1", "known_error": "In our tests on 28 metals, its plasma frequencies missed the measured ones by 13% in the median and were mostly too high, most of all in the magnets Fe and FeSn, at 1.7 and 2.6 times the measured."}, "notes": ["BoltzTraP2 interpolated the bands from 98 irreducible k-points. The sums over the Fermi surface are at 300 K, without spin–orbit coupling. The plasma frequency is Drude's, unscreened. All electrons are taken to have one mean free path λ, which isn't calculated. Correlations that make electrons heavier are left out."], "values": {"plasma_frequency_eV": 3.31, "rms_fermi_velocity_1e5_m_per_s": 5.17, "resistivity_times_mean_free_path_1e-16_ohm_m2": 25.4, "lowest_plasma_frequency_eV": 3.09, "highest_plasma_frequency_eV": 3.41, "resistivity_times_mean_free_path_along_best_axis_1e-16_ohm_m2": 24.9, "resistivity_times_mean_free_path_along_worst_axis_1e-16_ohm_m2": 26.7}, "structure": {"cell": {"a": 6.126, "c": 27.73}, "sites": [["Ba", "3a", 0, 0, 0], ["Ba", "6c", 0, 0, 0.1447], ["Mg", "6c", 0, 0, 0.3291], ["Ag", "3b", 0, 0, 0.5], ["Ag", "18h", 0.1601, 0.8399, 0.4132]], "relaxed_in": "r²SCAN", "starting_structure": "a calculated one from the Alexandria database"}, "ground_state": {"method": "r²SCAN", "program": "dft", "energy_above_hull_meV_per_atom": 71, "magnetic_order": "none"}, "notes_on_the_results": {"notes": ["The plasma frequency is 3.41 eV in the ab plane and 3.09 along c, with a root mean square of 3.31. On their own k-mesh, these sums have 0.39 states per eV and atom at the Fermi level.", "The resistivity times λ is 24.9 × 10⁻¹⁶ Ω m² in the ab plane and 26.7 along c, with a harmonic mean of 25.4."]}, "run_times": {"this_property": ["r²SCAN single point with band energies, 3 runs (12 atoms, 196 k-points): from 10 s (bands at 35 k-points) to 27 s (bands at 320 k-points) on 16 vCPUs (AMD EPYC), summing to 53 s.", "BoltzTraP2, band interpolation and Boltzmann transport, 2 runs (12 atoms, 7 bands): 4 s (35 irreducible k-points) and 5 s (98 irreducible k-points) on 4 vCPUs (AMD EPYC).", "Together these used 15 vCPU-minutes."]}}